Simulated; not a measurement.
{"formula": "SrMg4Rh2", "space_group": "P4_2/mnm", "property": "optical response and colour of a metal", "method": {"name": "r²SCAN", "program": "dft", "known_error": "In our tests on 21 metals, its reflectance near 633 nm missed the measured one by 4 percentage points in the median, but by 19 to 28 in copper, TiN and AuAl₂, and in an earlier test by 38 in VN."}, "notes": ["The spectrum is that of independent particles, without local fields or spin–orbit coupling. The free electrons' damping isn't calculated, but taken as 0.1 eV. The transitions between bands are smeared by 0.1 eV, and their lifetimes, which would smooth peaks and dips, are left out.", "A reflectance is a flat surface's at normal incidence, and the colour is that of its mirror reflection in daylight. They and ε are means over polarisations. The film is free-standing and has that mean ε, and the sunlight is AM1.5G. The sphere is far smaller than the wavelength, and a value for a range is a mean over photon energy. The dip is the lowest clear local minimum from 390 to 750 nm, and its place is only rough.", "The lowest plasmon is taken as the first energy at which ε₁ rises through zero with an ε₂ under 2, or under 5 if that zero is sharp. The strongest peak of energy loss can lie far higher."], "structure": {"cell": {"a": 8.254, "c": 4.296}, "sites": [["Sr", "2a", 0, 0, 0], ["Mg", "8i", 0.1667, 0.5873, 0], ["Rh", "4f", 0.2731, 0.2731, 0]], "relaxed_in": "r²SCAN", "starting_structure": "a calculated one from the Alexandria database"}, "values": {"unscreened_plasma_energy_of_free_electrons_eV": 4.38, "polarisation_of_plasmon_and_onset": "none, as they are those of the mean ε", "lowest_plasmon_eV": 7.99, "interband_onset_eV": null, "reflectance_percent": {"450 nm": 57, "550 nm": 62, "633 nm": 64, "650 nm": 64}, "permittivity_at_633_nm": {"ε1": -9.2, "ε2": 16}, "dip_in_reflectance": {"wavelength_nm": 410, "reflectance_percent": 56}, "interband_ε2": {"0.5 eV": 46, "0.75 eV": 34, "1 eV": 35, "1.25 eV": 30, "1.5 eV": 24, "2 eV": 15, "3 eV": 9.2, "5 eV": 2.7}, "plasmonic_quality_−ε1/ε2_at_633_nm": 0.58, "colour_CIELAB": {"L*": 83, "a*": 0, "b*": 4, "C*": 4}, "sunlight_absorbed_by_an_opaque_piece_percent": 35, "daylight_through_a_10_nm_film_percent": 30, "width_of_hyperbolic_range_eV": 0.0, "absorption_of_a_small_sphere_in_water_um2_per_um3": {"400 to 700 nm": 21, "700 to 1350 nm": 5.1}, "mean_interband_ε2_from_800_to_2500_nm": 32}, "ground_state": {"method": "r²SCAN", "program": "dft", "energy_above_hull_meV_per_atom": 56, "magnetic_order": "none"}, "notes_on_the_results": {"notes": ["With the transitions between bands, the lowest plasmon lies at 7.99 eV, where the mean ε₁ rises through zero and ε₂, with the free electrons' part, is 1.6. By axis, the lowest plasmons are: none under 8 eV across c and 7.64 eV along c.", "The mean ε₂ of the transitions between bands is already over 1 at 0.3 eV, the lowest energy that is looked at, so no onset is given. A clear window, in which it stays under 1 just above the plasmon, is looked for only where the plasmon lies under 5 eV.", "At 633 nm, by axis, ε is −6.8 + 16i across c and −14 + 16i along c. Depending on the polarisation, it reflects 60% across c and 71% along c, a contrast of 11 points.", "The absorption of a small sphere of it in water has no strong, clear peak between 0.5 and 5 eV, but rises to 156 μm² per μm³ by 5 eV. The sphere's plasmon needs ε₁ near −3.5 and a small ε₂.", "From 7.65 eV to 8 eV, the highest that is looked at, ε₁ is negative for one polarisation and positive for another. But to count as hyperbolic it has to be larger in size than ε₂ in both, and no such range is 0.05 eV wide. Within that stretch it comes nearest at 7.89 eV, where ε is −0.12 + 1.5i across c and 0.13 + 1.7i along c."]}, "run_times": {"this_property": ["r²SCAN single point with independent-particle optics (14 atoms, 250 k-points, 200 bands, k·p interpolation between the k-points): 2.5 min on 4 vCPUs (AMD EPYC)."]}}